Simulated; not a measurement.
{"formula": "VCr2C2", "space_group": "Cmcm", "property": "magnetic moments under pressure", "method": {"name": "r²SCAN, from cells of slightly less and more volume with the shape and atoms relaxed, at 0 K", "program": "dft", "known_error": "In our tests of r²SCAN on three strongly magnetic metals, the net moment's fall with pressure was within 12% of the measured one in two of them, but three times too small in YFe₂, and in 29 crystals whose d ln m/d ln V was 1 or more, another meta-GGA found no magnetic order in half, and typically differed by a factor of two in the rest."}, "notes": ["r²SCAN can give V, Cr or Mn moments that are too large, or that the real metal lacks, and may then make it far too soft. In one test, on ten metals in which a third or more of the atoms were of those elements and had at least 1 μB, three bulk moduli were 24 to 43% below the measured ones, and the rest within 18%.", "The remaining notes are on the crystal's structure and ground state.", "r²SCAN puts the magnetic metals Cr, Fe and Co too low in energy beside many of their compounds, so one that has been made can seem unstable, most of all where that element is among its competing phases.", "r²SCAN can give a metal moments that are too large, or that the real one lacks, and can choose the wrong order."], "caution": "Some of these results are doubtful; see the notes after them.", "structure": {"cell": {"a": 2.877, "b": 9.451, "c": 7.074}, "sites": [["V", "4c", 0, 0.0918, 0.25], ["Cr", "8f", 0, 0.3573, 0.0797], ["C", "4a", 0, 0, 0], ["C", "4c", 0, 0.7375, 0.25]], "relaxed_in": "r²SCAN", "starting_structure": "a calculated one from the Alexandria database"}, "values": {"log_moment_slope_with_log_volume": 2.92, "hydrostatic_bulk_modulus_GPa": 194}, "ground_state": {"method": "r²SCAN", "program": "dft", "energy_above_hull_meV_per_atom": 79, "magnetic_order": "antiferromagnetic"}, "notes_on_the_results": {"notes": ["With 2% less and more volume (steps of 0.02 in ln V), and the shape and atoms relaxed, in the same magnetic order, the pressure changes by +4.01 and −3.73 GPa, which is a bulk modulus of 194 GPa. Each 1% of volume changes a by 0.32%, b by 0.39% and c by 0.29%.", "The integral of the spin density's size, which is 0.94 μB per atom, changes by −6.09% when squeezed and by +5.59% when stretched, so d ln m/d ln V is 2.92.", "Its elastic constants didn't settle whether the structure is mechanically stable, and these results are for it with its symmetry kept.", "The remaining notes are on the crystal's structure and ground state.", "In its magnetic order, a distortion shifts atoms by up to 0.02 Å, which is averaged out in the structure that is given."]}, "run_times": {"this_property": ["r²SCAN relaxation in a fixed cell, 7 runs (20 atoms, 448 k-points, spin-polarised): from 54 s (1 step) to 2.4 min (5 steps) on 16 vCPUs (AMD EPYC), summing to 12 min."]}}